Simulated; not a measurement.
{"formula": "Mg(NO3)2", "space_group": "Pa-3", "property": "elastic stiffness", "method": {"name": "r²SCAN, from the stresses under strains of about 1% with the atoms relaxed, at 0 K", "program": "dft", "known_error": "In our tests of r²SCAN on semiconductors and insulators without moments, the bulk modulus was typically 6% from the measured one (167 crystals), and the shear modulus 4%, mostly too high (57)."}, "notes": ["The constants are the independent ones, in Voigt's notation.", "The first three moduli are a polycrystal's, as Hill's means of Reuss's and Voigt's bounds, and they give the sound speeds and the Debye temperature. The hydrostatic bulk modulus is a single crystal's, in the limit of zero pressure. The minimum conductivity is Cahill's estimate of what vibrations alone would carry in the same solid fully disordered, at high temperature, and isn't the crystal's.", "An elastically stable crystal can still have unstable vibrations.", "The remaining notes are on the crystal's structure and ground state.", "The gap in r²SCAN is typically 20 to 30% too narrow, by our tests."], "caution": "Some of these results are doubtful; see the notes after them.", "structure": {"cell": {"a": 7.552}, "sites": [["Mg", "4a", 0, 0, 0], ["N", "8c", 0.3227, 0.3227, 0.3227], ["O", "24d", 0.0617, 0.705, 0.3243]], "relaxed_in": "r²SCAN", "starting_structure": "a calculated one from the Materials Project"}, "values": {"bulk_modulus_GPa": 42.5, "shear_modulus_GPa": 13.2, "young_modulus_GPa": 35.8, "poisson_ratio": 0.36, "elastically_stable": true, "elastic_constants_GPa": {"C11": 51.1, "C12": 38.2, "C44": 21.2}, "density_g_per_cm3": 2.29, "hydrostatic_bulk_modulus_GPa": 42.5, "bulk_modulus_bounds_GPa": [42.5, 42.5], "shear_modulus_bounds_GPa": [11.0, 15.3], "universal_anisotropy_index": 1.9, "bulk_over_shear_modulus": 3.22, "young_moduli_along_x_y_z_GPa": [18.4, 18.4, 18.4], "linear_compressibilities_along_x_y_z_per_TPa": [7.84, 7.84, 7.84], "longitudinal_sound_speed_km_per_s": 5.12, "transverse_sound_speed_km_per_s": 2.4, "mean_sound_speed_km_per_s": 2.7, "debye_temperature_K": 352, "minimum_lattice_thermal_conductivity_W_per_m_K": 1.1}, "measured": ["Measured: density 2.3 g/cm³ (cubic, 298 K).", "Measured: density 2.3 g/cm³ (cubic, approximate)."], "ground_state": {"method": "r²SCAN", "program": "dft", "energy_above_hull_meV_per_atom": 0, "magnetic_order": "none"}, "notes_on_the_results": {"notes": ["The crystal is so anisotropic that its polycrystal's shear modulus, and what follows from that, is only a rough guide.", "The remaining notes are on the crystal's structure and ground state.", "An estimate puts this formula's other structure higher. It rests on a stored DFT result in the DFT code's r²SCAN+rVV10, shifted by a fit to the scale of the DFT code's r²SCAN. Only the shift depends on a structure that a learned potential relaxed."]}, "run_times": {"this_property": ["r²SCAN relaxation in a fixed cell for the elastic constants, 3 runs (36 atoms, 54 k-points): from 9 s (1 step) to 29 s (5 steps) on 16 vCPUs (AMD EPYC), summing to 63 s."]}}